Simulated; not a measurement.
{"formula": "K2Ba3I8", "space_group": "C2/m", "property": "relaxed structure and formation energy", "method": {"name": "r²SCAN+rVV10", "program": "our DFT code"}, "notes": ["A learned potential took the relaxation's first steps, and DFT finished it. No distortion of lower symmetry was looked for, except any that an order of spins or orbitals brings, so the crystal may be unstable against one.", "The values with spin–orbit coupling rest on a further run, with no atom moved. All the others leave it out. In our tests on six compounds, our DFT code and VASP differed by 0.01 eV per atom on average in the coupling's effect on the formation energy.", "The hull is built from a list of measured and predicted phases of these elements, in the same method. Most of those were relaxed by a learned potential and then loosely by DFT, which in a few left the potential's cell as it was.", "A label such as Ba1 counts that element's sites, in the structure's order.", "The formation energy is relative to bcc K, bcc Ba and solid I₂.", "Our list of phases has no other structure of this formula, so none was compared.", "The gap of a halide in r²SCAN+rVV10 is typically 25 to 35% too narrow, by our tests.", "With spin–orbit coupling a gap in r²SCAN+rVV10 is usually too narrow, so it needn't be nearer the real one than the gap without."], "values": {"formation_energy_eV_per_atom": -1.874, "energy_above_hull_meV_per_atom": 97, "cohesive_energy_eV_per_atom": 3.42, "band_gap_eV": 4.3, "gap_is_direct": false, "least_direct_gap_eV": 4.33, "density_g_per_cm3": 3.58, "volume_Å3_per_atom": 53.72, "magnetic_order": "none", "formation_energy_with_spin_orbit_eV_per_atom": -1.858, "band_gap_with_spin_orbit_eV": 4.09, "least_direct_gap_with_spin_orbit_eV": 4.16, "dimensions_of_bonding": 3, "is_polar": false, "nearest_neighbours_Å": {"Ba–I": 3.39, "K–I": 3.51}, "neighbours": {"K": "6 I at 3.51 to 3.68 Å [KI₆ trigonal prism]", "Ba1": "6 I (4 at 3.41 and 2 at 3.46 Å) [BaI₆ octahedron, angles 87 to 93°]", "Ba2": "6 I (2 at 3.39, 2 at 3.42 and 2 at 3.50 Å) [BaI₆ octahedron, angles 83 to 94°]", "I1": "3 Ba (1 at 3.46 and 2 at 3.50 Å) and 1 K at 3.68 Å", "I2": "2 Ba at 3.39 Å and 1 K at 3.51 Å", "I3": "2 Ba at 3.41 and 3.42 Å and 2 K at 3.54 and 3.60 Å"}, "lowest_mixture_of_other_formulas": [{"formula": "BaI2", "space_group": "Pnma", "share_of_atoms": 0.692, "formation_energy_eV_per_atom": -2.096, "structure_is_from": "the Materials Project"}, {"formula": "KI", "space_group": "Fm-3m", "share_of_atoms": 0.308, "formation_energy_eV_per_atom": -1.693, "structure_is_from": "the Materials Project"}], "energy_above_that_mixture_meV_per_atom": 97}, "structure": {"cell": {"a": 17.54, "b": 10.001, "c": 8.45, "beta": 109.58}, "sites": [["K", "4i", 0.2646, 0, 0.848], ["Ba", "2a", 0, 0, 0], ["Ba", "4h", 0, 0.2622, 0.5], ["I", "4i", 0.1143, 0, 0.4221], ["I", "4i", 0.3808, 0, 0.5814], ["I", "8j", 0.1211, 0.2337, 0.9108]], "relaxed_in": "r²SCAN+rVV10", "before_relaxation": {"source": "a calculated one from the Alexandria database", "space_group": "C2/m", "cell": {"a": 17.669, "b": 10.26, "c": 8.736, "beta": 108.3}, "sites": [["K", "4i", 0.2712, 0, 0.8589], ["Ba", "2a", 0, 0, 0], ["Ba", "4h", 0, 0.2587, 0.5], ["I", "4i", 0.111, 0, 0.4103], ["I", "4i", 0.3849, 0, 0.5863], ["I", "8j", 0.12, 0.229, 0.8975]]}}, "notes_on_the_results": {"notes": ["Through its 6 I, each Ba shares edges with 4 Ba. That count leaves out K.", "No moments survive from a start with parallel spins.", "The band gap is indirect, from a point near k = (0, 0.4, 0) to the zone-boundary point k = (0, 0, 0.5). The least direct gap lies at a point near k = (0.2, 0, −0.51). Here k is in the reciprocal axes of the conventional cell."], "on_the_method": {"known_error": "On compounds with a large volume per atom in our tests, it missed measured formation enthalpies by 0.06 eV per atom and volumes by 1.7% on average. Its competing phases and elements may have used any of our builds. Put on one zero, their energies agreed within 0.13 meV per atom in nine of ten, but about one magnetic run in fifty ended in another state."}}, "run_times": {"relaxation_and_ground_state": ["The learned potential PET-MAD, first guess at the structure, which DFT may not use (13 atoms): 10 s on 4 vCPUs (Intel Xeon).", "Our DFT code, r²SCAN+rVV10 single point (13 atoms, 16 k-points, spin-polarised): 6 s on 16 vCPUs (AMD EPYC).", "Our DFT code, r²SCAN+rVV10 single point (13 atoms, 8 k-points): 6 s on 4 vCPUs (AMD EPYC 9R45).", "Our DFT code, r²SCAN+rVV10 relaxation (13 atoms, 16 k-points, 6 steps): 27 s on 4 vCPUs (AMD EPYC 9R45).", "Our DFT code, r²SCAN+rVV10 relaxation (13 atoms, 60 k-points, 2 steps): 3 s on one H100 GPU.", "Our DFT code, r²SCAN+rVV10 single point with band energies, 3 runs (13 atoms, 18 k-points): from 31 s (bands at 45 k-points) to 96 s (bands at 40 k-points) on 4 vCPUs (Intel Xeon), summing to 3.2 min.", "Our DFT code, r²SCAN+rVV10+SOC single point with band energies (13 atoms, 8 k-points, bands at 12 k-points): 3 s on one H100 GPU.", "Our DFT code, r²SCAN+rVV10+SOC single point with band energies (13 atoms, 8 k-points, with a search for the band edges over many further k-points): 28 s on 16 vCPUs (AMD EPYC).", "Together these used 25 vCPU-minutes and 7 s of an H100."]}}